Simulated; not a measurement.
{"formula": "Ir2Al5", "space_group": "P6_3/mmc", "property": "optical response and colour of a metal", "method": {"name": "r²SCAN", "program": "dft", "known_error": "In our tests on 21 metals, its reflectance near 633 nm missed the measured one by 4 percentage points in the median, but by 19 to 28 in copper, TiN and AuAl₂, and in an earlier test by 38 in VN."}, "notes": ["The spectrum is that of independent particles, without local fields or spin–orbit coupling. The free electrons' damping isn't calculated, but taken as 0.1 eV. The transitions between bands are smeared by 0.1 eV, and their lifetimes, which would smooth peaks and dips, are left out.", "A reflectance is a flat surface's at normal incidence, and the colour is that of its mirror reflection in daylight. They and ε are means over polarisations. The film is free-standing and has that mean ε, and the sunlight is AM1.5G. The sphere is far smaller than the wavelength, and a value for a range is a mean over photon energy. The dip is the lowest clear local minimum from 390 to 750 nm, and its place is only rough.", "The lowest plasmon is taken as the first energy at which ε₁ rises through zero with an ε₂ under 2, or under 5 if that zero is sharp. The strongest peak of energy loss can lie far higher. Over 8 eV ε₁ often grazes zero, so the plasmon can be many eV wide, and another zero could have counted. Its energy hasn't been tested against measurement."], "structure": {"cell": {"a": 7.978, "c": 7.836}, "sites": [["Ir", "2c", "1/3", "2/3", 0.25], ["Ir", "6h", 0.8683, 0.7366, 0.25], ["Al", "2a", 0, 0, 0], ["Al", "6h", 0.5252, 0.0504, 0.25], ["Al", "12k", 0.1891, 0.3782, 0.0636]], "relaxed_in": "r²SCAN", "starting_structure": "a guess, made by putting other elements into another crystal's structure, and relaxing or resizing it with learned potentials"}, "values": {"unscreened_plasma_energy_of_free_electrons_eV": 2.13, "least_unscreened_plasma_energy_over_polarisations_eV": 1.68, "polarisation_of_plasmon_and_onset": "across c", "lowest_plasmon_eV": 19.88, "interband_onset_eV": null, "reflectance_percent": {"450 nm": 41, "550 nm": 48, "633 nm": 48, "650 nm": 47}, "permittivity_at_633_nm": {"ε1": 10, "ε2": 19}, "dip_in_reflectance": {"wavelength_nm": 740, "reflectance_percent": 39}, "interband_ε2": {"0.5 eV": 14, "0.75 eV": 26, "1 eV": 47, "1.25 eV": 25, "1.5 eV": 18, "2 eV": 19, "3 eV": 13, "5 eV": 12}, "colour_CIELAB": {"L*": 74, "a*": -2, "b*": 7, "C*": 7}, "sunlight_absorbed_by_an_opaque_piece_percent": 51, "daylight_through_a_10_nm_film_percent": 25, "width_of_hyperbolic_range_eV": 0.0, "absorption_of_a_small_sphere_in_water_um2_per_um3": {"400 to 700 nm": 12, "700 to 1350 nm": 5.3}, "mean_interband_ε2_from_800_to_2500_nm": 28}, "ground_state": {"method": "r²SCAN", "program": "dft", "energy_above_hull_meV_per_atom": 0, "magnetic_order": "none"}, "notes_on_the_results": {"notes": ["The free electrons' plasma energy is 2.13 eV (2.3 across c and 1.7 along c). The plasmon is given for light polarised across c, where the crystal conducts best. That polarisation's ε₁ first rises through zero at 0.32 eV, but with an ε₂ of 23 that is too damped to count as a plasmon. The lowest zero that is sharp, or has little loss, is the plasmon at 19.88 eV.", "Up to 8 eV, the mean ε₂ of the transitions between bands has local peaks of 47 at 1.0 eV, 19 at 2.1 eV and 15 at 3.4 eV. For light polarised across c, the ε₂ of the transitions between bands is already over 1 at 0.3 eV, the lowest energy that is looked at, so no onset is given. A clear window, in which it stays under 1 just above the plasmon, is looked for only where the plasmon lies under 5 eV.", "At 633 nm, depending on the polarisation, it reflects 48% across c and 46% along c, a contrast of 2 points.", "Between 0.5 and 5 eV, a small sphere of it in water absorbs with its most prominent peak at 1.58 eV, where its cross-section for each volume is 10 μm² per μm³ and ε is 1.0 + 11i for the polarisation that absorbs most. By 5 eV that cross-section has risen further, to 39. The sphere's plasmon needs ε₁ near −3.5 and a small ε₂.", "From 1.08 eV to 1.56 eV, ε₁ is negative for one polarisation and positive for another, and that is the widest of several such stretches. But to count as hyperbolic it has to be larger in size than ε₂ in both, and no such range is 0.05 eV wide. Within that stretch it comes nearest at 1.48 eV, where ε is −2.9 + 17i across c and 15 + 23i along c."]}, "run_times": {"this_property": ["r²SCAN single point with independent-particle optics (28 atoms, 6×6×6 k-mesh, 269 bands, k·p interpolation between the k-points): 63 s on 16 vCPUs (AMD EPYC)."]}}